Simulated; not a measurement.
{"formula": "LaMn3Cr4O12", "space_group": "Im-3", "property": "surface energy and band edges", "of": {"face": "(3 1 0)", "terminations": ["2 O (out of 3 O), with 2 O at 0.23 Å beneath it as cut", "O (out of 3 O), with O at 0.10 Å beneath it as cut"]}, "method": {"name": "r²SCAN+U (U = 1.7 eV on Mn and 1 eV on Cr) on a slab", "program": "dft"}, "notes": ["The cut shares one plane's atoms unevenly between the two sides, and a face that ends in a whole plane can have very different values.", "The cut breaks 9.2 Cr–O (1.98 Å), 9.2 La–O (2.64 Å) and 6.9 Mn–O (1.93 Å) bonds per nm², besides 6.9 Mn–O (2.78 Å) contacts, for the two new faces together.", "The slab's two sides differ, so its energy and stress are their means, and any pair of numbers is in the order of the terminations.", "With a U, the d or f electrons at a face may have several states, and no other was sought.", "The slab is bare and stoichiometric. A learned potential (PET-OMat) chose its cut.", "The remaining notes are on the crystal's structure and ground state.", "In our tests on oxides, the gap in r²SCAN with a U missed measured ones by 0.5 eV on average, and was about as often too wide as too narrow.", "r²SCAN+U can choose the wrong magnetic order, or give one to a crystal that really has none."], "caution": "Some of these results are doubtful; see the notes after them.", "structure": {"cell": {"a": 7.409}, "sites": [["La", "2a", 0, 0, 0], ["Mn", "6b", 0, 0.5, 0.5], ["Cr", "8c", 0.25, 0.25, 0.25], ["O", "24g", 0, 0.1772, 0.3098]], "relaxed_in": "r²SCAN+U (U = 1.7 eV on Mn and 1 eV on Cr)", "starting_structure": "a calculated one from the Materials Project", "slab": {"atoms": 320, "thickness_A": 18.7, "surface_cell": {"a": 7.41, "b": 23.43, "gamma": 90.0}}}, "values": {"mean_surface_energy_J_per_m2": null, "ionisation_energy_eV": null, "electron_affinity_eV": null}, "ground_state": {"method": "r²SCAN+U", "program": "dft", "energy_above_hull_meV_per_atom": 0, "magnetic_order": "antiferromagnetic"}, "notes_on_the_results": {"notes": ["As cut, the slab has an electric field inside, from a polar cut or from charge that passes between its sides, and it wasn't relaxed. Another termination of this face needn't have one. Such a field tilts a slab's levels, and makes its energy depend on its thickness. So its figures are unreliable, and none is given as a value."], "on_the_method": {"known_error": "None applies, since it gives no value."}}, "run_times": {"this_property": ["The learned potential PET-OMat, first guess at the structure, which DFT may not use (40 atoms): 10 s on 4 vCPUs (AMD EPYC).", "The learned potential PET-OMat, screening and relaxations of candidate slabs, 6 runs: from 12 s (at most 96 atoms) to 4.8 min (at most 200 atoms, 4 faces) on 16 vCPUs, summing to 16 min.", "r²SCAN+U single point, 14 runs (spin-polarised): from 26 s (40 atoms, 84 k-points) to 25 min (240 atoms, 4 k-points, cell with vacuum) on 16 vCPUs, summing to 90 min.", "r²SCAN+U single point, 4 runs (40 atoms, spin-polarised): from 47 s (36 k-points) to 75 s (33 k-points) on 4 vCPUs, summing to 3.7 min.", "r²SCAN+U single point, 6 runs (spin-polarised, cell with vacuum): from 21 min (320 atoms, 3 k-points) to 2.2 h (240 atoms, 30 k-points) on 32 vCPUs (Intel Xeon), summing to 7.8 h.", "r²SCAN+U relaxation in a fixed cell, 8 runs (spin-polarised): from 87 s (40 atoms, 30 k-points, 5 steps) to 14 min (120 atoms, 9 k-points, cell with vacuum, 6 steps) on 16 vCPUs, summing to 45 min.", "r²SCAN+U single point with band energies, 2 runs (120 atoms, spin-polarised, cell with vacuum): 12 min (16 k-points, bands at 20 k-points) and 24 min (12 k-points, bands at 17 k-points) on 16 vCPUs.", "r²SCAN+U single point with band energies (40 atoms, 3×3×3 k-mesh, bands at 1 k-point, spin-polarised): 24 s on 4 vCPUs (AMD EPYC).", "HSE06 single point with band energies (40 atoms, 3×3×3 k-mesh, bands at 1 k-point, spin-polarised): 67 s on 32 vCPUs (Intel Xeon).", "HSE06 single point, unfinished (80 atoms, 6 k-points, spin-polarised, cell with vacuum): 20 h on 32 vCPUs (Intel Xeon).", "HSE06 single point (80 atoms, 9 k-points, spin-polarised, cell with vacuum): 3.5 h on 32 vCPUs (Intel Xeon).", "Together these used 1053 vCPU-hours.", "These runs were for 6 cuts of its faces together."]}}